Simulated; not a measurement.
{"formula": "HgCd3Te4", "space_group": "P-4m2", "property": "point defect", "of": {"defect": "Mn on Cd's site", "site": ["Cd", "2f", 0.5, 0.5, 0.2501]}, "method": {"name": "HSE06 supercell at one k-point, with the atoms held where r²SCAN+rVV10 left them after a search in PBEsol, and corrected for its size", "program": "VASP 6.6.1, with our DFT code for the band gap and the permittivities, and pydefect 0.10.1 for the correction", "known_error": "Twelve levels of V to Ni in five semiconductors, none an oxide or halide, lay 0.2 eV too near the valence band on average and up to 0.75."}, "notes": ["Charges from +5 to −1 were calculated, in a supercell of 48 atoms whose images lie 10.3 Å apart. There, at one mean-value k-point, away from Γ, VASP relaxed 36 defect structures with PBEsol, and then, with r²SCAN+rVV10, the best at each charge that the defect held. A relaxation stops, often at its first step in the second functional, once it is predicted to gain under 4 meV more in the first or 8 meV in the second, and that gain is counted. One that runs out of steps may have up to 50 meV left. The size correction (after Kumagai and Oba) uses a static permittivity of 12.3 to 13.4 by axis. Of two sites it is on the one that is lowest at a charge of +3, by 0.30 eV in PBEsol. Its other charges were started only there, and on another site its levels may differ.", "Where Mn has a partly filled d or f shell, its levels are less sure, since its structures and spins are r²SCAN's, and a hybrid too can misplace such a shell.", "The remaining notes are on the crystal's structure and ground state.", "The ground state's two gaps alone don't show whether spin–orbit coupling has inverted the bands.", "Without spin–orbit coupling, a narrow gap in r²SCAN+rVV10 of a compound of Sb, Te, Hg or Tl can be too wide as well as too narrow.", "With spin–orbit coupling a gap in r²SCAN+rVV10 is usually too narrow, unless the bands are inverted, so it needn't be nearer the real one than the gap without."], "caution": "Some of these results are doubtful; see the notes after them.", "structure": {"cell": {"a": 4.611, "c": 13.03}, "sites": [["Hg", "1a", 0, 0, 0], ["Cd", "1d", 0, 0, 0.5], ["Cd", "2f", 0.5, 0.5, 0.2501], ["Te", "2g", 0, 0.5, 0.1256], ["Te", "2g", 0, 0.5, 0.625]], "relaxed_in": "r²SCAN+rVV10", "starting_structure": "a calculated one from the Alexandria database"}, "values": {"host_band_gap_eV": 1.11, "stable_charges": [0], "transition_levels": []}, "ground_state": {"method": "r²SCAN+rVV10", "program": "our DFT code", "energy_above_hull_meV_per_atom": 3, "magnetic_order": "none"}, "notes_on_the_results": {"notes": ["VASP then ran HSE06 on one of the defect's structures and on the perfect cell, with the atoms held. Those are the states that were stable in r²SCAN or might become so, and the hybrid hasn't tested any other charge. The valence-band top is the perfect cell's highest level, moved by r²SCAN's step from its k-point to the true top, and the gap of 1.1 eV is HSE06's by our DFT code. These values leave out spin–orbit coupling, which narrows the ground state's gap by 0.25 eV.", "The defect is neutral at every Fermi level, with no level found in the gap. No positive state was found to be stable in the gap. No negative state was found to be stable in the gap.", "Counting from the valence-band top, the study from r²SCAN+rVV10's energies, in the same gap, has no level in the gap.", "At a charge of 0, with five unpaired electrons and 97% of the atoms' spin on one Mn, it has 4 Te at 2.73 Å, where Cd had 4 Te at 2.82 Å.", "Places off the site weren't searched at a charge of +3, and so small an ion may lie lower at one. Only the nearest neighbours are listed, so longer bonds may be left out."]}, "run_times": {"this_property": ["Our DFT code, r²SCAN single point, 2 runs (8 atoms): 8 s (32 k-points) and 12 s (128 k-points) on 4 vCPUs (AMD EPYC).", "Our DFT code, r²SCAN single point with band energies, 3 runs (8 atoms): from 11 s (100 k-points, bands at 3 k-points) to 29 s (100 k-points, bands at 63 k-points) on 4 vCPUs (AMD EPYC), summing to 52 s.", "Our DFT code, HSE06 single point (8 atoms, 50 k-points): 45 s on 16 vCPUs (AMD EPYC).", "Our DFT code, r²SCAN DFPT Γ-point phonons, permittivity and Born charges with their ground state (8 atoms, 128 k-points, further k-points of its own for the field's response): 83 s on 16 vCPUs (AMD EPYC).", "pydefect, finite-size charge corrections, 37 runs: 2 to 4 s each on 4 vCPUs, summing to 86 s.", "Its runs, timed or not, include those on the perfect crystal, and the semilocal search for the defect's structures."]}}